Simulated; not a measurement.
{"formula": "BaMoOF4", "space_group": "Pbcm", "property": "effective masses", "method": {"name": "r²SCAN+U without spin–orbit coupling or phonons, as the bare bands' conductivity masses, averaged over each edge's carriers at 300 K", "program": "The DFT code and BoltzTraP2 26.3.1"}, "notes": ["A carrier's mass is the harmonic mean over directions.", "The distance to the next band is the least at one k-point, among the states within 0.1 eV of the edge.", "A density-of-states mass is that of one band with both spins which would hold as many carriers.", "The moments are held in their order, which a real crystal may have lost at 300 K. Another order, even of nearly the same energy, can halve or double a heavy mass.", "Values are capped at 50 mₑ. A heavier mass is only rough, and the interpolation's noise can make it far too light.", "These masses can depend strongly on the U, and with the same U two codes differed by a quarter in one of our tests. Real carriers in such a crystal may hop as small polarons, which are left out.", "The remaining notes are on the crystal's structure and ground state.", "The gap in r²SCAN+U may be too narrow, but a U on Mo or W can also open a gap in a crystal that is really a metal.", "r²SCAN+U can choose the wrong magnetic order, or give one to a crystal that really has none."], "caution": "Some of these results are doubtful; see the notes after them.", "structure": {"cell": {"a": 5.198, "b": 14.048, "c": 5.72}, "sites": [["Ba", "4d", 0.2401, 0.0917, 0.25], ["Mo", "4d", 0.1889, 0.8246, 0.25], ["O", "4c", 0.9493, 0.25, 0], ["F", "4d", 0.1135, 0.4181, 0.25], ["F", "4d", 0.4817, 0.2509, 0.25], ["F", "8e", 0.3329, 0.5796, 0.5173]], "relaxed_in": "r²SCAN+U (U = 2.7 eV on Mo)", "starting_structure": "a guess, made by putting other elements into another crystal's structure, and relaxing or resizing it with learned potentials"}, "values": {"electron_mass_mₑ": 3.5, "electron_masses_by_direction_mₑ": {"along c": 1.2, "along a": 40, "along b": "over 50"}, "electron_density_of_states_mass_mₑ": 4.8, "effective_density_of_conduction_states_at_300_K_per_cm3": 2.6e+20, "conduction_bottom_at": "Γ", "distance_to_the_next_conduction_band_of_its_spin_eV": 0.0, "distance_to_the_conduction_bottom_of_the_other_spin_eV": 1.28, "hole_mass_mₑ": 11, "hole_masses_by_direction_mₑ": {"along a": 5.7, "along c": 14, "along b": 39}, "hole_density_of_states_mass_mₑ": 6.8, "effective_density_of_valence_states_at_300_K_per_cm3": 4.5e+20, "valence_top_at": "Γ", "distance_to_the_next_valence_band_of_its_spin_eV": 0.0, "distance_to_the_valence_top_of_the_other_spin_eV": 2.71}, "ground_state": {"method": "r²SCAN+U", "program": "dft", "energy_above_hull_meV_per_atom": 0, "magnetic_order": "ferromagnetic", "kind_of_order_is_decided_in_this_method": false}, "notes_on_the_results": {"notes": ["Electrons, whose edge lies at Γ: 1.23 mₑ along c, 39.7 along a and 130 along b, with a harmonic mean of 3.54. Their density-of-states mass, that of one band with both spins which would hold as many carriers as all their valleys do, is 4.79 mₑ. At the edge's own wavevector, the next band of its spin lies 0.02 eV higher. Among the states within 0.1 eV of the edge, that vertical distance falls to zero. The other spin's edge lies about 1.28 eV higher.", "The remaining notes are on the crystal's structure and ground state.", "The magnetic order is undecided, since the lowest states are too close to rank with confidence."], "on_the_method": {"known_error": "We have no test on magnets or on bands as narrow as its electrons' and holes', whose masses depend strongly on the functional and the U, and whose real carriers often hop as small polarons."}}, "run_times": {"this_property": ["r²SCAN+U single point with band energies, 5 runs (28 atoms, 100 k-points, spin-polarised): from 33 s (bands at 33 k-points) to 99 s (bands at 320 k-points) on 16 vCPUs (AMD EPYC), summing to 6.3 min.", "BoltzTraP2, band interpolation and Boltzmann transport (28 atoms, 6 bands, 405 irreducible k-points): 4 s on 4 vCPUs (AMD EPYC).", "Together these used 1.7 vCPU-hours."]}}